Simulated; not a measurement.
{"material": "amorphous Bi₆₅Ta₂₁Zr₁₄ oxide", "family": "optical oxide films and glasses", "design": {"base": "Bi", "second": "Ta", "second_percent": 21, "third": "Zr", "third_percent": 14, "fourth": null, "fourth_percent": 0}, "nominal_atomic_percent": {"Bi": 23.38, "O": 64.03, "Ta": 7.55, "Zr": 5.04}, "method": "One cell of this glass, which learned potentials quenched from the melt and DFT then relaxed. One cell's values scatter about the glass's. Springs kept the hot anions from pairing. So fast a quench leaves more disorder than a real glass has, and the composition may really crystallise or unmix. VASP then calculated the cells in r²SCAN+rVV10 at one k-point, without spin. A cell counts as relaxed if no force is over 0.15 eV/Å. A learned potential proposes how the ions follow a strain or a field, and directions in which it slides are pinned. That can leave one cell's modulus a fifth too high. The moduli are Voigt's averages, an upper bound. Neighbours are counted within 1.32 times the cation's usual distance to its three nearest anions, and their means are over the cations. The mean bond length averages each kind of bond's median. The formation energy is from the elements' crystals and molecules, whose runs had their own cutoff and k-meshes, with no correction. The electrons' responses are plain r²SCAN's. The spectrum is of independent electrons on a finer mesh, with the empty bands raised by HSE06's shift. Tauc's line is fitted where α is 30,000 to 200,000 per cm, and no gap is given where it ends well below the cells' lowest transitions. The index is at 633 nm, from ε∞ in a finite field, with that spectrum's dispersion.", "check_against_measurements": {"summary": "Against measurements on dense films and bulk glasses of oxides and oxynitrides, this method's mean error, and its root-mean-square error in a change, were: density 1% low and 5% (45 cases); Young's modulus 18% low and 21% (29 cases); index 1% high and 3% (34 cases); dielectric constant κ 3% low and 37% (76 cases); Tauc gap 13% low and 23% (31 cases, and 1 with no value). Over amorphous materials of all sorts, they were 1% high and 2% for 50 bond lengths, and 1% high and 13% for 53 coordination numbers. No formation energy or thermal conductivity was compared.", "properties": {"density": {"bar": "met", "least_change_taken_as_resolved": "12%"}, "Young's modulus": {"bar": "missed, with an error in a change of 21% (23% among films), against a bar of 11% and 64% for predicting no change", "least_change_taken_as_resolved": "26%"}, "refractive index": {"bar": "missed, with an error in a change of 4.1% among films, against a bar of 3.5% and 19% for predicting no change", "least_change_taken_as_resolved": "7%"}, "dielectric constant κ": {"bar": "missed, with an error in a change of 37% (45% among films), against a bar of 15% and 90% for predicting no change", "least_change_taken_as_resolved": "57%"}, "Tauc gap": {"bar": "missed, with an error in a change of 23%, against a bar of 9% and 39% for predicting no change", "least_change_taken_as_resolved": "26%"}, "mean bond length": {"bar": "missed, with an error in a change of 2.7% among films, against a bar of 2% and 22% for predicting no change", "least_change_taken_as_resolved": "4%"}, "mean coordination number": {"bar": "missed, with an error in a change of 13% (15% among films), against a bar of 10% and 69% for predicting no change", "least_change_taken_as_resolved": "17%"}}}, "atoms_in_the_cell": {"Bi": 23, "O": 62, "Ta": 7, "Zr": 5}, "density_g_per_cm3": 7.928, "youngs_modulus_gpa": 51.779, "mean_coordination": 5.657, "mean_bond_length_angstrom": 2.203, "formation_energy_ev_per_atom": -2.122, "bulk_modulus_gpa": 36.187, "shear_modulus_gpa": 20.523, "hse06_gap_between_levels_at_gamma_ev": 3.335, "failures": ["It gave no response to a field. The electrons didn't reach self-consistency."], "structure_from_the_learned_potential": {"cubic_cell_side_angstrom": 11.822, "positions_angstrom": {"Bi": [[0.267, 8.229, 8.68], [4.848, 9.661, 6.502], [2.993, 4.218, 11.36], [8.194, 8.966, 9.149], [11.549, 4.778, 6.341], [2.649, 11.251, 8.483], [1.348, 2.314, 3.078], [1.148, 2.292, 9.36], [5.992, 5.756, 9.122], [10.582, 2.701, 0.223], [10.366, 11.148, 3.498], [0.283, 11.334, 0.182], [8.627, 0.697, 9.876], [5.166, 7.154, 0.809], [2.753, 6.038, 3.97], [7.3, 0.727, 2.428], [3.479, 0.583, 0.53], [8.548, 6.931, 6.129], [8.807, 6.64, 0.056], [11.054, 11.606, 6.826], [2.201, 10.745, 4.258], [5.31, 2.084, 8.661], [6.843, 9.218, 3.469]], "O": [[6.893, 0.472, 4.634], [1.9, 5.456, 5.951], [0.561, 3.323, 11.01], [0.967, 6.044, 2.86], [6.214, 5.706, 11.284], [4.433, 5.344, 6.879], [4.809, 2.619, 5.977], [5.239, 4.706, 4.026], [9.269, 4.831, 6.459], [5.396, 7.203, 2.972], [2.769, 3.907, 3.57], [4.201, 9.948, 8.971], [2.731, 2.534, 1.403], [10.9, 9.157, 4.079], [11.214, 3.843, 4.32], [2.137, 7.326, 8.174], [3.749, 5.397, 9.475], [10.314, 6.541, 1.498], [1.092, 10.109, 9.164], [8.382, 10.604, 2.716], [5.357, 11.732, 6.721], [11.44, 9.386, 6.871], [7.371, 1.539, 7.633], [6.528, 4.297, 1.893], [6.81, 5.995, 5.438], [9.442, 3.077, 8.89], [9.455, 11.265, 5.469], [1.817, 0.474, 10.909], [9.141, 11.332, 8.054], [7.385, 3.332, 5.189], [7.714, 7.08, 8.132], [4.803, 10.303, 0.002], [3.879, 5.492, 1.402], [0.247, 11.771, 4.899], [6.394, 3.504, 9.921], [6.799, 4.212, 7.529], [7.332, 7.036, 1.432], [9.075, 1.712, 3.014], [8.088, 7.603, 3.898], [3.174, 2.556, 9.882], [5.176, 1.799, 2.987], [1.452, 4.334, 8.36], [1.625, 8.112, 4.944], [5.531, 0.454, 9.944], [2.058, 11.425, 1.727], [4.868, 3.252, 0.257], [7.024, 9.628, 5.578], [7.611, 2.037, 0.3], [11.404, 6.905, 7.043], [6.794, 10.131, 8.102], [10.648, 0.598, 10.648], [6.396, 8.475, 10.204], [2.818, 0.979, 4.292], [10.974, 6.38, 4.693], [8.603, 4.583, 11.814], [2.687, 10.517, 6.505], [11.634, 1.194, 1.345], [8.99, 4.952, 3.335], [11.439, 3.91, 1.79], [9.714, 2.23, 6.165], [4.475, 10.62, 4.456], [7.658, 10.707, 10.638]], "Ta": [[11.693, 8.072, 5.348], [2.716, 5.592, 7.786], [8.512, 3.151, 7.354], [6.84, 3.703, 0.027], [5.754, 4.255, 5.827], [5.687, 10.35, 10.24], [11.014, 5.428, 2.838]], "Zr": [[7.546, 11.45, 6.522], [4.847, 0.87, 4.834], [9.223, 3.175, 4.339], [4.499, 3.616, 2.342], [6.992, 5.909, 3.296]]}}, "structure_relaxed_by_dft": {"cubic_cell_side_angstrom": 11.636, "positions_angstrom": {"Bi": [[0.179, 8.038, 8.716], [4.591, 9.436, 6.371], [2.9, 4.151, 11.072], [8.282, 9.085, 9.05], [11.358, 4.611, 6.38], [2.595, 10.985, 8.504], [1.24, 2.357, 3.067], [0.946, 2.158, 9.256], [5.97, 6.306, 8.765], [10.393, 2.673, 0.353], [10.206, 11.008, 3.372], [0.239, 11.079, 0.179], [8.409, 0.901, 9.798], [5.028, 7.143, 0.724], [2.788, 6.016, 3.988], [7.186, 0.743, 2.313], [3.456, 0.553, 0.572], [8.513, 6.932, 5.921], [8.672, 6.488, 11.493], [10.845, 11.495, 6.71], [2.069, 10.564, 4.111], [5.072, 1.971, 8.524], [6.631, 9.152, 3.387]], "O": [[6.739, 0.387, 4.528], [1.785, 5.369, 5.879], [0.509, 3.336, 10.855], [0.984, 6.184, 2.856], [6.467, 5.444, 10.65], [4.286, 5.419, 6.6], [4.677, 2.633, 5.889], [5.214, 4.654, 3.893], [9.085, 4.784, 6.356], [5.26, 7.221, 2.848], [2.751, 3.906, 3.483], [4.069, 9.518, 8.89], [2.688, 2.49, 1.33], [10.939, 9.071, 4.115], [11.074, 3.835, 4.29], [2.084, 7.249, 8.17], [3.802, 5.23, 9.25], [10.154, 6.497, 1.41], [0.975, 9.921, 9.291], [8.223, 10.444, 2.511], [5.174, 11.52, 6.647], [11.283, 9.222, 6.885], [7.248, 1.486, 7.474], [6.491, 4.149, 1.766], [6.724, 5.969, 5.312], [9.31, 3.019, 8.808], [9.256, 11.073, 5.347], [1.767, 0.481, 10.779], [8.967, 11.04, 7.932], [7.267, 3.26, 5.198], [7.933, 7.044, 8.082], [4.775, 9.868, 0.141], [3.85, 5.416, 1.292], [0.177, 0.172, 4.763], [6.596, 2.784, 9.761], [6.604, 4.278, 7.527], [7.15, 6.842, 1.239], [9.013, 1.65, 3.021], [7.972, 7.539, 3.686], [3.056, 2.455, 9.659], [5.047, 1.729, 2.883], [1.393, 4.281, 8.297], [1.792, 8.012, 5.017], [5.057, 0.268, 9.834], [2.024, 11.073, 1.687], [4.843, 3.207, 0.103], [6.858, 9.367, 5.531], [7.754, 1.94, 0.28], [11.179, 6.746, 7.024], [6.632, 9.931, 8.052], [10.557, 0.737, 10.455], [6.376, 8.2, 10.083], [2.748, 0.962, 4.204], [10.743, 6.352, 4.651], [8.629, 4.422, 11.613], [2.526, 10.37, 6.457], [11.457, 1.095, 1.455], [8.85, 4.893, 3.269], [11.425, 3.929, 1.817], [9.594, 2.226, 6.158], [4.325, 10.392, 4.355], [7.452, 10.584, 10.542]], "Ta": [[0.008, 7.936, 5.376], [2.657, 5.526, 7.705], [8.283, 3.153, 7.305], [6.813, 3.6, 11.502], [5.642, 4.272, 5.746], [5.551, 10.051, 10.125], [10.882, 5.473, 2.8]], "Zr": [[7.372, 11.204, 6.414], [4.715, 0.874, 4.762], [9.106, 3.135, 4.331], [4.432, 3.572, 2.224], [6.921, 5.827, 3.141]]}}, "run_times": ["melt and quench on the learned potential PET-MAD-S 1.6 (with VASP's single points, to correct its pressure), 6 runs (97 to 103 atoms): 7,046 to 11,569 s each on 4 vCPUs (AMD EPYC).", "r²SCAN+rVV10 relaxation in VASP, 6 runs (97 to 103 atoms): 821 to 4,029 s each on 16 vCPUs (AMD EPYC).", "r²SCAN response to a field in VASP, 3 runs (103 atoms): 2,188 to 5,756 s each on 16 vCPUs (AMD EPYC).", "r²SCAN response to a field in VASP (again, by damped steps, as the Born charges had missed their sum rule), with no result: 6,790 s on 16 vCPUs (AMD EPYC).", "r²SCAN+rVV10 elastic constants in VASP, 6 runs (97 to 103 atoms): 980 to 1,805 s each on 16 vCPUs (AMD EPYC).", "HSE06 levels in VASP, 4 runs (97 to 103 atoms): 373 to 424 s each on 16 vCPUs (AMD EPYC).", "r²SCAN optical spectrum in VASP, 4 runs (97 to 103 atoms): 936 to 1,445 s each on 16 vCPUs (AMD EPYC).", "r²SCAN response to a field in VASP, with no result: 8,979 s on 16 vCPUs (AMD EPYC).", "r²SCAN response to a field in VASP (again, by damped steps, as the Born charges had missed their sum rule), 2 runs (103 atoms): 4,037 to 4,209 s each on 16 vCPUs (AMD EPYC).", "r²SCAN+rVV10 force constants in VASP (103 atoms): 745 s on 16 vCPUs (AMD EPYC)."]}